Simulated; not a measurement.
{"formula": "TmPO4", "space_group": "I4_1/amd", "property": "the electronic and static permittivities, Born charges and optical vibrations at Γ", "method": {"name": "a repeat of the dielectric response, starting from the crystal as relaxed in r²SCAN", "program": "VASP 6.6.1", "run_in": "r²SCAN", "the_first_calculation_was_run_in": "r²SCAN", "as_run": ["VASP calculated the response to a field from finite fields, and the vibrations at Γ from displacements in r²SCAN, for the crystal as our DFT code relaxed it."], "by_quantity": ["birefringence: r²SCAN, of the electrons alone, at long wavelengths; in size", "refractive index: r²SCAN, of the electrons alone, at long wavelengths"], "the_first_calculation_in_general": "Perturbation theory gives the electronic permittivity and, except in most magnets, the Born charges. Where it can't take the ground state's functional, another stands in. Harmonic vibrations give the ions' part. Against measurements, r²SCAN's electronic permittivity was typically 5% off (HSE06's 2%), at worst 31% high or 66% low, and the top frequency 3%. Across 120 crystals, r²SCAN's static permittivity was typically 4% off below 20, and 21% above. Our DFT code gives the electrons' response and force constants. A repeat uses VASP. Our own scripts take slopes where runs give only forces or Berry phases, impose symmetry and sum rules, find the modes, and apply Gonze and Lee's formulas.", "caveats": ["VASP's response to a field is on a fixed k-mesh, and unlike our DFT code's has no test of its own error.", "Our PAW files hold the 4f electrons of Tm in the core, as those of a trivalent ion, so its 4f moments and levels are left out unless a method treats that shell by name."]}, "notes": ["VASP calculated the response to a field from finite fields, and the vibrations at Γ from displacements in r²SCAN, for the crystal as our DFT code relaxed it.", "VASP's response to a field is on a fixed k-mesh, and unlike our DFT code's has no test of its own error. We set its finite fields up to 2.5 times as strong as those from which VASP warns of tunnelling.", "The f projector that our DFT code uses for Tm was set by agreement with VASP, so the two codes aren't wholly independent here."], "structure": {"origin_choice": 2, "cell": {"a": 6.803, "c": 5.947}, "sites": [["Tm", "4a", 0, 0.75, 0.125], ["P", "4b", 0, 0.25, 0.375], ["O", "16h", 0, 0.0735, 0.2129]], "relaxed_in": "r²SCAN", "starting_structure": "a measured one from the Crystallography Open Database"}, "values": {"electronic_permittivity": 3.11, "static_permittivity": 8.4, "refractive_index": 1.765, "birefringence": 0.094, "lowest_optical_vibration_at_Γ_in_cm⁻¹": 123, "highest_vibration_at_Γ_without_the_longitudinal_shift_in_cm⁻¹": 1067, "highest_vibration_at_Γ_with_the_longitudinal_shift_in_cm⁻¹": 1192}, "notes_on_the_results": {"notes": ["Electronic permittivity ε∞, with the ions held: 3.00 in the plane of a and b and 3.34 along c, with a mean of 3.11. Well below the gap and above the vibrations, the mean gives a refractive index of 1.765, and the birefringence is 0.094, with the higher index for a field along c.", "Born charges in e, as means over directions: Tm +3.89, P +3.71 (principal values +3.39, +3.39 and +4.34), O −1.90 (principal values −2.87, −1.78 and −1.05).", "Static permittivity, with the ions free and the cell held: 8.02 in the plane of a and b and 9.20 along c, with a mean of 8.41. Of the 5.30 that the ions add to the mean, 2.52 comes from the vibration at 204 cm⁻¹ (kinetic energy 49% O, 34% Tm and 17% P), 1.57 from that at 268 cm⁻¹ (55% O, 35% Tm and 10% P) and 0.53 from that at 993 cm⁻¹ (59% O and 41% P). The polar vibrations' mean frequency, weighted by what each adds and taken over inverse squares, is 249 cm⁻¹.", "Optical vibrations at Γ, without the longitudinal shift, run from 123 to 1067 cm⁻¹, and number 33. The lowest one's kinetic energy is 100% O, and the highest one's 61% O and 39% P. With the field that a long polar wave brings, the highest frequency in any direction is 1192 cm⁻¹, and that vibration's kinetic energy is 53% O and 47% P."]}, "run_times": {"this_calculation": ["VASP, r²SCAN finite-field permittivity and Born charges with their ground state (12 atoms, 4×4×4 k-mesh): 18 min on 16 vCPUs (AMD EPYC).", "VASP, r²SCAN forces in one displaced cell for Γ phonons, 8 runs (12 atoms, 4×4×4 k-mesh): 41 s to 4.3 min each on 16 vCPUs, summing to 15 min.", "Together these used 8.8 vCPU-hours."]}}